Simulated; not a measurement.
{"formula": "BiInTeO6", "space_group": "P-31c", "property": "band gap under pressure", "method": {"name": "r²SCAN, from cells of slightly less and more volume with the shape and atoms relaxed, at 0 K", "program": "dft", "known_error": "In our tests of r²SCAN on nine mostly stiff crystals without moments, the gap's dE/d ln V was on average 1.0 eV from the measured one and its dE/dP 7 meV per GPa, though a soft crystal's error per GPa can be many times that."}, "notes": ["The slopes leave out spin–orbit coupling, which can change them.", "The remaining notes are on the crystal's structure and ground state.", "With spin–orbit coupling a gap in r²SCAN is usually too narrow, so it needn't be nearer the real one than the gap without."], "structure": {"cell": {"a": 5.42, "c": 9.764}, "sites": [["Bi", "2b", 0, 0, 0], ["In", "2c", "1/3", "2/3", 0.25], ["Te", "2d", "2/3", "1/3", 0.25], ["O", "12i", 0.0312, 0.378, 0.6386]], "relaxed_in": "r²SCAN", "starting_structure": "a calculated one from the Alexandria database"}, "values": {"gap_slope_with_pressure_meV_per_GPa": 15.5, "gap_slope_with_log_volume_eV": -2.03, "least_direct_gap_slope_with_log_volume_eV": -1.63, "hydrostatic_bulk_modulus_GPa": 131}, "ground_state": {"method": "r²SCAN", "program": "dft", "energy_above_hull_meV_per_atom": 22, "band_gap_eV": 2.63, "band_gap_with_spin_orbit_eV": 2.27, "magnetic_order": "none"}, "notes_on_the_results": {"notes": ["With 2% less and more volume (steps of 0.02 in ln V), and the shape and atoms relaxed, the pressure changes by +2.73 and −2.51 GPa, which is a bulk modulus of 131 GPa. Each 1% of volume changes a by 0.18% and c by 0.64%.", "The r²SCAN gap changes by +39 meV when squeezed and by −42 meV when stretched, so dE/d ln V is −2.03 eV and dE/dP is 15.5 meV per GPa.", "The least direct gap changes by +31 meV when squeezed and by −34 meV when stretched, so its dE/d ln V is −1.63 eV and its dE/dP is 12.4 meV per GPa.", "The remaining notes are on the crystal's structure and ground state.", "Without spin–orbit coupling, a wide gap in r²SCAN of an oxide of Bi is typically within about 10% of the measured edge of absorption."]}, "run_times": {"this_property": ["r²SCAN relaxation in a fixed cell, 5 runs (18 atoms, 196 k-points): from 7 s (1 step) to 12 s (4 steps) on 16 vCPUs (AMD EPYC), summing to 51 s.", "r²SCAN single point with band energies, 3 runs (18 atoms, 48 k-points, bands at 32 k-points): 17 s each on 4 vCPUs (AMD EPYC), summing to 51 s.", "Together these used 17 vCPU-minutes."]}}